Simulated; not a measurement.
{"formula": "Ba2AlRuO6", "space_group": "R-3m", "property": "altermagnetism and spin splitting", "method": {"name": "r²SCAN", "program": "dft", "known_error": "Its classing of a given order agreed with a second analysis for all 137 antiferromagnets in our tests, so it is as sure as the calculated order and structure."}, "notes": ["The remaining notes are on the crystal's structure and ground state.", "r²SCAN can choose the wrong magnetic order, or give one to a crystal that really has none."], "caution": "The crystal's structure or ground state is in some doubt; see the notes after the results.", "values": {"is_altermagnet": false, "largest_spin_moment_within_a_sphere_μB": 1.48}, "structure": {"cell": {"a": 5.692, "c": 27.899}, "sites": [["Ba", "6c", 0, 0, 0.1286], ["Ba", "6c", 0, 0, 0.2857], ["Al", "3a", 0, 0, 0], ["Al", "3b", 0, 0, 0.5], ["Ru", "6c", 0, 0, 0.4084], ["O", "18h", 0.1487, 0.8513, 0.4563], ["O", "18h", 0.1635, 0.8365, 0.039]], "relaxed_in": "r²SCAN", "starting_structure": "a calculated one from the Alexandria database"}, "ground_state": {"method": "r²SCAN", "program": "dft", "energy_above_hull_meV_per_atom": 0, "magnetic_order": "antiferromagnetic"}, "notes_on_the_results": {"notes": ["In the calculated order, spins are opposed in all of the Ru–Ru pairs at 5.11 Å and in all at 5.32 Å. The real crystal's pattern can be another.", "It isn't an altermagnet, since an inversion takes one spin's atoms to the other's, which makes the two spins' bands the same at every k-point. None of the orders that were searched is one.", "The remaining notes are on the crystal's structure and ground state.", "Without a U, the gap in r²SCAN of a compound with moments on an open d shell can be several times too narrow.", "The ground state leaves out spin–orbit coupling, which is strong on Ru, and can change or remove the moments, and with them the order and any gap."]}}